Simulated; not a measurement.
{"material": "amorphous Sb₁₀Se₉₀", "nominal_atomic_percent": {"Sb": 10.0, "Se": 90.0}, "how_its_cells_were_made": "A learned potential (a NEP) cooled 6 melts of about 100 atoms (starting temperature 1200 K) at 0.7 K/ps, under 0.3 GPa, and another, PET-MAD, annealed them. VASP, in r²SCAN+rVV10 without spin, then relaxed each glass's atoms and volume at 0 K. The melts were cooled under a load, which was chosen to bring six trial glasses near their measured densities. So fast a quench leaves more disorder than a real glass has, and the composition may really crystallise or unmix.", "cell": "Number 6 of 6. One cell's values scatter about the glass's.", "atoms_in_the_cell": {"Sb": 10, "Se": 90}, "structure": {"method": "A learned potential's quench, last relaxed in r²SCAN+rVV10 by our DFT code.", "cubic_cell_side_angstrom": 14.59, "positions_angstrom": {"Sb": [[7.46, 9.79, 6.68], [8.57, 8.58, 10.35], [13.09, 12.82, 12.9], [7.18, 10.54, 3.24], [10.45, 2.21, 0.86], [10.41, 5.48, 12.02], [11.79, 9.9, 8.62], [5.21, 4.52, 8.33], [6.34, 6.2, 13.38], [4.22, 0.96, 9.07]], "Se": [[3.58, 14.12, 11.88], [9.9, 3.38, 5.86], [5.3, 11.01, 7.54], [7.23, 14.45, 8.03], [4.84, 8.04, 1.66], [5.14, 12.71, 10.67], [4.78, 2.37, 6.74], [7.75, 5.55, 11.32], [4.93, 12.61, 5.85], [6.9, 1.33, 6.24], [6.93, 7.91, 8.38], [2.73, 5.21, 7.46], [10.75, 0.06, 8.11], [5.47, 2.67, 10.44], [10.73, 7.19, 9.87], [9.79, 5.31, 1.18], [11.0, 9.05, 6.19], [7.05, 4.29, 4.51], [12.18, 10.71, 3.26], [4.48, 6.96, 10.51], [4.66, 14.29, 0.69], [13.09, 9.06, 12.53], [2.9, 7.81, 2.95], [0.91, 11.77, 12.5], [0.34, 2.62, 3.51], [1.97, 2.31, 8.64], [6.38, 8.53, 4.66], [13.98, 0.59, 6.14], [0.76, 12.26, 1.62], [10.41, 12.38, 3.17], [9.36, 10.78, 9.03], [14.59, 13.57, 4.54], [0.39, 14.51, 1.26], [13.02, 5.66, 12.63], [6.92, 5.57, 6.45], [11.91, 10.73, 11.43], [7.98, 2.13, 1.85], [12.25, 14.38, 10.95], [8.75, 8.61, 2.35], [6.59, 11.91, 12.32], [3.04, 7.31, 6.5], [4.77, 4.77, 3.9], [13.36, 3.39, 13.19], [4.39, 2.97, 2.49], [1.35, 9.01, 1.68], [10.44, 14.27, 14.55], [0.4, 7.41, 0.29], [4.07, 9.33, 10.83], [1.18, 2.89, 10.81], [7.7, 0.03, 2.79], [1.15, 5.22, 10.88], [0.89, 2.36, 5.84], [13.9, 6.85, 6.93], [10.35, 9.14, 0.69], [13.26, 11.17, 1.25], [9.39, 3.22, 13.33], [1.22, 11.79, 5.55], [8.72, 12.67, 11.66], [11.02, 3.31, 10.6], [10.39, 6.02, 3.38], [6.8, 13.37, 0.99], [0.08, 12.3, 9.07], [9.31, 0.19, 12.52], [8.88, 1.15, 9.12], [0.69, 9.51, 11.76], [4.4, 9.37, 13.12], [0.39, 0.12, 13.49], [0.11, 3.74, 0.51], [2.17, 2.81, 14.25], [2.24, 8.96, 7.95], [14.29, 14.49, 9.78], [3.08, 5.88, 12.05], [13.22, 6.68, 1.72], [14.41, 6.27, 3.71], [10.24, 0.26, 5.82], [3.99, 4.06, 0.39], [1.46, 4.64, 3.21], [10.21, 5.01, 7.56], [5.16, 10.38, 1.63], [13.16, 8.54, 5.48], [6.74, 8.76, 13.34], [0.11, 8.12, 8.73], [9.65, 8.14, 13.32], [11.43, 4.1, 4.23], [12.98, 11.95, 7.47], [3.28, 11.63, 4.46], [12.09, 4.17, 8.71], [7.4, 5.36, 1.05], [9.63, 12.57, 5.34], [4.89, 0.91, 13.24]]}}, "density": {"method": "The volume that VASP's r²SCAN+rVV10 gave after the learned potential's quench.", "known_error": "It was about 4% under the measured density in 32 chalcogenide glasses and films.", "g_per_cm3": 4.45}, "thermal_conductivity": {"method": "Calculated by the harmonic theory of Allen and Feldman, in r²SCAN+rVV10 without spin, by our plane-wave PAW DFT code. That relaxed the cell's atoms again at its volume, to 0.003 eV/Å, and found its force constants by perturbation theory, at 300 eV and Γ. They were interpolated to 4×4×4 wavevectors. The long-ranged forces of the Born charges are left out in this cell, where the filled and empty levels at that k-point, which may be a defect's, lie within 0.5 eV, and the levels there are smeared by 0.05 eV. A mode's diffusivity sums its couplings to the others by the heat flux, and we gave that sum's delta function a Gaussian's standard deviation of 0.33 meV, which is four spacings of the lower half of the modes. The modes have Bose–Einstein statistics, and the structure is frozen at every temperature. Anharmonicity, the long free paths of sound waves, any electrons' heat and a film's interfaces are left out.", "known_error": "It usually reads low, and it failed its check on changes. For about 35 chalcogenide glasses and films at room temperature, it gave a median of about 0.75 of the measured value, and 0.6 to 1.15 for eight in ten. Most bulk selenides read about 0.7, as did Ge₂Sb₂Te₅, the best-measured film, while one laboratory's films and two Te-rich glasses mostly read high. It followed the changes among bulk Ge–Ga–Se glasses, but among like tellurides it did worse than assuming none. Other temperatures are unchecked, and many such glasses soften or crystallise below 600 K.", "at_300_k_w_per_m_k": 0.138, "along_x_y_and_z_at_300_k_w_per_m_k": [0.119, 0.125, 0.171], "by_temperature_w_per_m_k": {"100 K": 0.129, "150 K": 0.135, "200 K": 0.137, "250 K": 0.138, "300 K": 0.138, "400 K": 0.139, "500 K": 0.139, "600 K": 0.139}}, "run_times": ["r²SCAN+rVV10 relaxation, perturbation theory and Allen–Feldman sums in our DFT code (100 atoms): 1,111 s on 16 vCPUs (AMD EPYC)."]}